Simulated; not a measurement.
{"formula": "Ca8Zn2Ga", "space_group": "C2/m", "property": "relaxed structure and formation energy", "method": {"name": "r²SCAN", "program": "dft", "known_error": "On alloys and other crystals with few anions or none in our tests, it missed measured formation enthalpies by 0.05 eV per atom and volumes by 1.5% on average. Its competing phases and elements may have used any of our builds. Put on one zero, their energies agreed within 0.13 meV per atom in nine of ten, but about one magnetic run in fifty ended in another state."}, "notes": ["A learned potential took the relaxation's first steps, and DFT finished it. No distortion of lower symmetry was looked for, except any that an order of spins or orbitals brings, so the crystal may be unstable against one.", "The hull is built from a list of measured and predicted phases of these elements, in the same method. Most of those were relaxed by a learned potential and then loosely by DFT, which in a few left the potential's cell as it was.", "The states at the Fermi level are averaged over about 0.1 eV.", "A label such as Ca1 counts that element's sites, in the structure's order.", "The formation energy is relative to fcc Ca, hcp Zn and α-Ga.", "Our list of phases has no other structure of this formula, so none was compared."], "caution": "Some of these results are doubtful; see the notes after them.", "structure": {"cell": {"a": 18.753, "b": 5.331, "c": 7.34, "beta": 108.38}, "sites": [["Ca", "4i", 0.094, 0, 0.444], ["Ca", "4i", 0.1674, 0, 0.9668], ["Ca", "4i", 0.2962, 0, 0.6846], ["Ca", "4i", 0.4684, 0, 0.2042], ["Zn", "4i", 0.318, 0, 0.2935], ["Ga", "2a", 0, 0, 0]], "relaxed_in": "r²SCAN", "before_relaxation": {"source": "a calculated one from the Alexandria database", "space_group": "C2/m", "cell": {"a": 18.724, "b": 5.306, "c": 7.448, "beta": 109.02}, "sites": [["Ca", "4i", 0.094, 0, 0.447], ["Ca", "4i", 0.168, 0, 0.9648], ["Ca", "4i", 0.2984, 0, 0.6884], ["Ca", "4i", 0.4693, 0, 0.2055], ["Zn", "4i", 0.3187, 0, 0.2964], ["Ga", "2a", 0, 0, 0]]}}, "values": {"formation_energy_eV_per_atom": -0.183, "energy_above_hull_meV_per_atom": 27, "cohesive_energy_eV_per_atom": 2.22, "band_gap_eV": 0.0, "states_at_fermi_level_per_eV_per_atom": 0.59, "unenhanced_sommerfeld_coefficient_mJ_per_K2_per_mol_of_atoms": 1.39, "density_g_per_cm3": 2.48, "volume_Å3_per_atom": 31.66, "magnetic_order": "ferromagnetic", "kind_of_order_is_decided_in_this_method": true, "net_moment_μB_per_formula_unit": 0.99, "dimensions_of_bonding": 3, "is_polar": false, "nearest_neighbours_Å": {"Ca–Zn": 3.02, "Ca–Ga": 3.18}, "neighbours": {"Ca1": "1 Ga at 3.18 Å, 2 Zn at 3.40 Å and 10 Ca at 3.62 to 4.15 Å", "Ca2": "3 Zn (1 at 3.07 and 2 at 3.34 Å), 1 Ga at 3.23 Å and 6 Ca at 3.61 to 3.65 Å", "Ca3": "3 Zn (1 at 3.02 and 2 at 3.45 Å) and 8 Ca at 3.61 to 3.81 Å", "Ca4": "1 Zn at 3.09 Å, 2 Ga at 3.20 Å and 10 Ca (5 at 3.55 to 3.63 and 5 at 4.12 to 4.23 Å)", "Zn": "9 Ca at 3.02 to 3.45 Å", "Ga": "8 Ca (2 at 3.18, 4 at 3.20 and 2 at 3.23 Å) [cube]"}, "lowest_mixture_of_other_formulas": [{"formula": "Ca2Zn", "space_group": "I4/mmm", "share_of_atoms": 0.545, "formation_energy_eV_per_atom": -0.171, "structure_is_by_analogy": true}, {"formula": "Ca28Ga11", "space_group": "Imm2", "share_of_atoms": 0.322, "formation_energy_eV_per_atom": -0.362, "structure_is_from": "the Materials Project"}, {"formula": "Ca", "share_of_atoms": 0.132}], "energy_above_that_mixture_meV_per_atom": 27}, "notes_on_the_results": {"notes": ["DFT often gives a metal weak moments that the real one lacks, so this one's may not be real."]}, "run_times": {"relaxation_and_ground_state": ["The learned potential PET-MAD, first guess at the structure, which DFT may not use (11 atoms): 19 s on 4 vCPUs (AMD EPYC).", "r²SCAN single point, 2 runs (11 atoms): 15 s (120 k-points, light settings) and 58 s (36 k-points, spin-polarised) on 4 vCPUs (AMD EPYC).", "r²SCAN single point, 14 runs: from 9 s (11 atoms, 288 k-points) to 63 s (11 atoms, 288 k-points, spin-polarised) on 16 vCPUs (AMD EPYC), summing to 6.7 min.", "r²SCAN relaxation, 2 runs (11 atoms, 135 k-points): 14 s (4 steps) and 40 s (spin-polarised, 5 steps) on 16 vCPUs (AMD EPYC).", "r²SCAN single point with band energies (11 atoms, 288 k-points, bands at 204 k-points, spin-polarised): 73 s on 16 vCPUs (AMD EPYC).", "Together these used 2.5 vCPU-hours."]}}